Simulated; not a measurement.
{"formula": "Zr3TiMn8", "space_group": "P3m1", "property": "relaxed structure and formation energy", "method": {"name": "r²SCAN", "program": "dft", "known_error": "On magnetic metals in our tests, it missed measured formation enthalpies by 0.08 eV per atom and volumes by 2% on average. Its competing phases and elements may have used any of our builds. Put on one zero, their energies agreed within 0.13 meV per atom in nine of ten, but about one magnetic run in fifty ended in another state."}, "notes": ["A learned potential took the relaxation's first steps, and DFT finished it. No distortion of lower symmetry was looked for, except any that an order of spins or orbitals brings, so the crystal may be unstable against one.", "The hull is built from a list of measured and predicted phases of these elements, in the same method. Most of those were relaxed by a learned potential and then loosely by DFT, which in a few left the potential's cell as it was.", "In our tests the cohesive energies of 22 transition metals missed by 0.4 eV per atom on average, and a compound carries its elements' errors in proportion.", "The states at the Fermi level are averaged over about 0.1 eV.", "A label such as Zr1 counts that element's sites, in the structure's order.", "Our list of phases has no other structure of this formula, so none was compared.", "A non-collinear magnetic order, of which none was calculated, may be lower.", "r²SCAN can give a metal moments that are too large, or that the real one lacks, and can choose the wrong order.", "r²SCAN's large moments on Mn made several metals' volumes over 5% too large in our tests."], "caution": "Some of these results are doubtful; see the notes after them.", "values": {"formation_energy_eV_per_atom": -0.155, "energy_above_hull_meV_per_atom": 2, "cohesive_energy_eV_per_atom": 4.12, "band_gap_eV": 0.0, "states_at_fermi_level_per_eV_per_atom": 0.52, "unenhanced_sommerfeld_coefficient_mJ_per_K2_per_mol_of_atoms": 1.23, "density_g_per_cm3": 6.56, "volume_Å3_per_atom": 16.06, "magnetic_order": "antiferromagnetic", "kind_of_order_is_decided_in_this_method": true, "net_moment_μB_per_formula_unit": 0.0, "dimensions_of_bonding": 3, "is_polar": true, "nearest_neighbours_Å": {"Mn–Mn": 2.52, "Zr–Mn": 2.95, "Zr–Ti": 2.95}, "neighbours": {"Zr1": "12 Mn (3 at 2.95, 6 at 3.00 and 3 at 3.04 Å), 1 Zr at 3.04 Å and 3 Ti at 3.19 Å", "Zr2": "12 Mn (6 at 3.01 and 6 at 3.05 Å) and 4 Zr (1 at 3.04 and 3 at 3.23 Å)", "Zr3": "1 Ti at 2.95 Å, 12 Mn (6 at 2.98, 3 at 3.06 and 3 at 3.09 Å) and 3 Zr at 3.23 Å", "Ti": "4 Zr (1 at 2.95 and 3 at 3.19 Å) and 12 Mn (9 at 2.98 and 3 at 3.04 Å)", "Mn1": "6 Mn at 2.60 Å and 6 Zr (3 at 3.05 and 3 at 3.06 Å) [icosahedron]", "Mn2": "6 Mn (3 at 2.54 and 3 at 2.56 Å), 3 Zr at 3.04 Å and 3 Ti at 3.04 Å [icosahedron]", "Mn3": "6 Mn at 2.52 to 2.67 Å, 1 Ti at 2.98 Å and 5 Zr (2 at 3.00, 2 at 3.01 and 1 at 3.09 Å) [icosahedron]", "Mn4": "6 Mn at 2.53 to 2.65 Å, 4 Zr (1 at 2.95, 2 at 2.98 and 1 at 3.05 Å) and 2 Ti at 2.98 Å [icosahedron]"}, "lowest_mixture_of_other_formulas": [{"formula": "ZrMn2", "space_group": "P6_3/mmc", "share_of_atoms": 0.5, "formation_energy_eV_per_atom": -0.171, "structure_is_from": "the Materials Project"}, {"formula": "ZrTiMn4", "space_group": "C2/m", "share_of_atoms": 0.5, "formation_energy_eV_per_atom": -0.143, "structure_is_from": "the Materials Project"}], "energy_above_that_mixture_meV_per_atom": 2}, "structure": {"cell": {"a": 5.185, "c": 8.28}, "sites": [["Zr", "1a", 0, 0, 0], ["Zr", "1a", 0, 0, 0.3666], ["Zr", "1b", "1/3", "2/3", 0.512], ["Ti", "1b", "1/3", "2/3", 0.8686], ["Mn", "1c", "2/3", "1/3", 0.4364], ["Mn", "1c", "2/3", "1/3", 0.9353], ["Mn", "3d", 0.4953, 0.5047, 0.1829], ["Mn", "3d", 0.8373, 0.1627, 0.69]], "relaxed_in": "r²SCAN", "before_relaxation": {"source": "a calculated one from the Materials Project", "space_group": "P3m1", "cell": {"a": 4.868, "c": 8.161}, "sites": [["Zr", "1a", 0, 0, 0], ["Zr", "1a", 0, 0, 0.3781], ["Zr", "1b", "1/3", "2/3", 0.5106], ["Ti", "1b", "1/3", "2/3", 0.8782], ["Mn", "1c", "2/3", "1/3", 0.4419], ["Mn", "1c", "2/3", "1/3", 0.9404], ["Mn", "3d", 0.4963, 0.5037, 0.1881], ["Mn", "3d", 0.8358, 0.1642, 0.696]]}}, "notes_on_the_results": {"notes": ["The formation energy is relative to ω-Zr (lower in r²SCAN than its usual form), ω-Ti (lower in r²SCAN than its usual form) and antiferromagnetic δ-Mn (lower in r²SCAN than its usual form).", "In its magnetic order, a distortion strains the crystal by up to 1.3% and shifts atoms by up to 0.10 Å, which is averaged out in the structure that is given."]}, "run_times": {"relaxation_and_ground_state": ["r²SCAN single point, 23 runs (spin-polarised): from 57 s (12 atoms, 288 k-points, light settings) to 6.8 min (12 atoms, 320 k-points, light settings) on 4 vCPUs, summing to 72 min.", "r²SCAN single point, 8 runs (spin-polarised, light settings): from 29 s (24 atoms, 192 k-points) to 90 s (12 atoms, 320 k-points) on 16 vCPUs, summing to 7.0 min.", "r²SCAN single point, 3 runs (12 atoms, spin-polarised, light settings): from 6 s (288 k-points) to 14 s (320 k-points) on one H100 GPU, summing to 33 s.", "r²SCAN relaxation, 7 runs (spin-polarised): from 27 s (12 atoms, 240 k-points, 4 steps) to 91 s (24 atoms, 90 k-points, 4 steps) on 16 vCPUs, summing to 5.4 min.", "r²SCAN relaxation (24 atoms, 120 k-points, spin-polarised, 8 steps): 8 s on one H100 GPU.", "r²SCAN relaxation (12 atoms, 288 k-points, spin-polarised, 8 steps): 5.1 min on 4 vCPUs (Intel Xeon 6975P-C).", "r²SCAN single point, 24 runs (light settings): from 23 s (12 atoms, 288 k-points, spin-polarised) to 2.5 min (12 atoms, 320 k-points, spin-polarised) on 4 vCPUs, summing to 21 min.", "r²SCAN single point, 32 runs (spin-polarised): from 15 s (24 atoms, 192 k-points, light settings) to 69 s (24 atoms, 216 k-points) on 16 vCPUs, summing to 14 min.", "r²SCAN single point, 5 runs (spin-polarised, light settings): from 4 s to 4 s (both of those: 12 atoms, 320 k-points) on one H100 GPU, summing to 20 s.", "r²SCAN single point with band energies (24 atoms, 216 k-points, bands at 154 k-points, spin-polarised): 6.2 min on 16 vCPUs (Intel Xeon).", "Together these used 15 vCPU-hours and 60 s of an H100."]}}